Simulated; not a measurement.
{"formula": "ZnFeTi(PO4)3", "space_group": "R3c", "property": "refractive index and optical absorption", "method": {"name": "r²SCAN+U by independent particles, moved to HSE06's gap, without excitons, local fields, phonons or spin–orbit coupling", "program": "dft", "known_error": "We have no test on magnets, and in our tests on 54 other crystals with direct gaps over 1.2 eV, it missed the refractive index measured below the gap by 3% on average."}, "notes": ["In a magnet one shift for all transitions is crude, and those within an ion's own shell, which colour many such crystals, are missing.", "The onsets share the error of HSE06's gap. In our tests on 44 magnetic insulators of 3d metals, HSE06 missed the measured gap, mostly an edge of absorption, by 0.7 eV on average, and was usually too wide.", "The remaining notes are on the crystal's structure and ground state.", "In our tests on oxides, the gap in r²SCAN with a U missed measured ones by 0.5 eV on average, and was about as often too wide as too narrow.", "r²SCAN+U can choose the wrong magnetic order, or give one to a crystal that really has none."], "structure": {"cell": {"a": 8.553, "c": 20.529}, "sites": [["Zn", "6a", 0, 0, -0.0002], ["Fe", "6a", 0, 0, 0.1417], ["Ti", "6a", 0, 0, 0.3533], ["P", "18b", 0.0386, 0.3708, 0.4131], ["O", "18b", 0.0029, 0.1912, 0.8076], ["O", "18b", 0.0179, 0.1811, 0.4222], ["O", "18b", 0.1437, 0.4635, 0.3527], ["O", "18b", 0.1664, 0.4828, 0.7396]], "relaxed_in": "r²SCAN+U (U = 2.5 eV on Fe and 1.4 eV on Ti)", "starting_structure": "a calculated one from the Materials Project"}, "values": {"refractive_index_at_long_wavelengths": 1.81, "electronic_permittivity": 3.27, "refractive_index_at_589_nm": 1.85, "refractive_index_at_589_nm_by_polarisation": {"across c": 1.85, "along c": 1.86}, "birefringence_at_long_wavelengths": 0.012, "birefringence_at_589_nm": 0.008, "abbe_number": 25, "onset_of_direct_absorption_at_1_per_μm_eV": 4.34, "onset_above_band_gap_eV": 0.19, "onset_of_direct_absorption_at_10_per_μm_eV": 4.42, "direct_absorption_at_589_nm_per_μm": 0, "efficiency_of_an_ideal_solar_cell_0.5_μm_thick_by_direct_absorption_percent": 0.0}, "ground_state": {"method": "r²SCAN+U", "program": "dft", "energy_above_hull_meV_per_atom": 9, "magnetic_order": "antiferromagnetic"}, "notes_on_the_results": {"notes": ["Every transition is moved up by 1.16 eV, which makes the least direct gap 4.16 eV, as in HSE06. That is also its band gap.", "The transition across r²SCAN+U's least direct gap, at Γ, is forbidden or nearly so: its Kane energy 2|p|²/m is under 0.01 eV. The first transition at that point whose mean Kane energy is 1 eV or more lies 2.37 eV higher.", "The polarisations' onsets lie close together: their spread, from where one reaches 1 per μm to where all do, is 0.05 eV.", "Up to 11 eV, the mean ε₂, smoothed by 0.1 eV, has peaks of 3.0 at 5.4 eV and 1.9 at 8.3 eV."]}, "run_times": {"this_property": ["HSE06 single point with band energies (36 atoms, 16 k-points, bands at 2 k-points, spin-polarised): 1.7 min on 16 vCPUs (AMD EPYC).", "r²SCAN+U single point with independent-particle optics (36 atoms, 108 k-points, 245 bands, k·p interpolation between the k-points, spin-polarised): 2.2 min on 16 vCPUs (AMD EPYC).", "r²SCAN+U single point with independent-particle optics (36 atoms, 108 k-points, 1 k-point for the optics, 74 empty bands, spin-polarised): 95 s on 16 vCPUs (AMD EPYC).", "Together these used 89 vCPU-minutes."]}}